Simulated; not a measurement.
{"formula": "Sr2MgUO6", "space_group": "P2_1/c", "property": "point defect", "of": {"defect": "Mg vacancy"}, "method": {"name": "HSE06 supercell at one k-point, with the atoms held where r²SCAN left them after a search in PBEsol, and corrected for its size", "program": "VASP 6.6.1, with our DFT code for the band gap and the permittivities, and pydefect 0.10.1 for the correction", "known_error": "This sort of defect wasn't checked systematically, but donors' levels deeper than 0.1 eV were 0.3 eV from measured ones on average, and anion vacancies' 0.5 eV; it binds localised holes less deeply than our study in r²SCAN, by up to 2 eV in the widest gaps."}, "notes": ["Charges from +4 to −2 were calculated, in a supercell of 80 atoms whose images lie 11.6 Å apart. There, at one mean-value k-point, away from Γ, VASP relaxed 55 defect structures with PBEsol, and then, with r²SCAN, the best at each charge that the defect held. A relaxation stops, often at its first step in the second functional, once it is predicted to gain under 4 meV more in the first or 8 meV in the second, and that gain is counted. One that runs out of steps may have up to 50 meV left. The size correction (after Kumagai and Oba) uses a static permittivity of 13.3 to 14.7 by axis.", "Only the nearest neighbours are listed, so longer bonds may be left out.", "The remaining notes are on the crystal's structure and ground state.", "Where empty 5f levels set the gap, that in r²SCAN can be far narrower than a hybrid functional's, and we haven't tested it against measurement.", "With spin–orbit coupling a gap in r²SCAN is usually too narrow, so it needn't be nearer the real one than the gap without."], "caution": "Some of these results are doubtful; see the notes after them.", "structure": {"cell": {"a": 5.789, "b": 5.823, "c": 10.009, "beta": 125.16}, "sites": [["Sr", "4e", 0.2412, 0.0332, 0.7487], ["Mg", "2a", 0, 0, 0], ["U", "2d", 0.5, 0, 0.5], ["O", "4e", 0.1779, 0.2122, 0.462], ["O", "4e", 0.2468, 0.7167, 0.4592], ["O", "4e", 0.3268, 0.0186, 0.2518]], "relaxed_in": "r²SCAN", "starting_structure": "a calculated one from the Materials Project"}, "values": {"host_band_gap_eV": 4.04, "stable_charges": [4, 2, 1, 0, -2], "transition_levels": [{"charges": "+4/+2", "above_valence_band_eV": 0.03, "below_conduction_band_eV": 4.0}, {"charges": "+2/+1", "above_valence_band_eV": 0.8, "below_conduction_band_eV": 3.24}, {"charges": "+1/0", "above_valence_band_eV": 0.9, "below_conduction_band_eV": 3.14}, {"charges": "0/-2", "above_valence_band_eV": 1.0, "below_conduction_band_eV": 3.04}]}, "ground_state": {"method": "r²SCAN", "program": "our DFT code", "energy_above_hull_meV_per_atom": 9, "magnetic_order": "none"}, "notes_on_the_results": {"notes": ["VASP then ran HSE06 on seven of the defect's structures and on the perfect cell, with the atoms held. Those are the states that were stable in r²SCAN or might become so, and the hybrid hasn't tested any other charge. The valence-band top is the perfect cell's highest level, moved by r²SCAN's step from its k-point to the true top, and the gap of 4.0 eV is HSE06's by our DFT code. These values leave out spin–orbit coupling, which narrows the ground state's gap by 0.29 eV.", "A hybrid can put a charge's structures and spins in another order than r²SCAN does, and tends to favour bonds between anions. So any other one that r²SCAN had relaxed was to be repeated too, if by r²SCAN's differences of energy it would come within 0.2 eV of being stable in HSE06, or within 0.8 eV where it has more such bonds than r²SCAN's choice. None came so near.", "As the Fermi level rises through the gap, the defect's charge goes from +4 to +2, then +1, then 0, then −2. (+4/+2) lies 0.03 eV above the valence-band top and 4.00 eV below the conduction-band bottom. It takes more than one electron at once (negative U), and there the charge +3 lies 0.43 eV higher. (+2/+1) lies 0.80 eV above the valence-band top and 3.24 eV below the conduction-band bottom. (+1/0) lies 0.90 eV above the valence-band top and 3.14 eV below the conduction-band bottom. (0/−2) lies 1.00 eV above the valence-band top and 3.04 eV below the conduction-band bottom. It takes more than one electron at once (negative U), and there the charge −1 lies 0.29 eV higher.", "At a charge of −2, its 6 nearest O (at first 2.11 Å away) move about 0.2 Å outwards. At a charge of 0, one O atom nearby moves 1.0 Å, and then has 1 O at 1.48 Å, while one other O atom moves 0.6 Å. At a charge of +1, with one unpaired electron and 87% of the atoms' spin on two O, one O atom nearby moves 1.0 Å, and then has 1 O at 1.36 Å, while one other O atom moves 0.6 Å. At a charge of +2, one O atom nearby moves 1.7 Å, and then has 2 O at 1.45 Å. At a charge of +4, one O atom nearby moves 1.7 Å, and then has 2 O at 1.46 Å, while one other O atom moves 1.0 Å, and 5 atoms have between them formed 3 O–O bonds of 1.46 Å.", "At a charge of +1, HSE06 leaves a force of 2.5 eV/Å, net of any in the perfect cell, on an atom, so that state might gain up to some tenths of an eV by relaxing. With self-interaction taken out, the study in r²SCAN traps a hole 1.11 eV from the valence-band top, at a charge of −1. Methods can differ by half an eV or more on such a carrier, even on one structure.", "Where this defect's charge is +4, +3, +2 or +1, an atom has left its site, or a carrier lies some way off, so the defect has no clear centre. The size correction's point charge is then put at whichever of several places, among the defect's parts, makes the correction largest. One point charge describes so extended a defect only roughly, so those energies and their levels are less sure.", "At a charge of +1 at least one starting structure didn't settle, or rearranged the whole cell, and is left out. At a charge of 0 or above, the vacancy's holes can bond the anions around it in many ways. So further starting structures brought those anions together, or moved one towards the empty site. The most promising new structures, if any, were also relaxed in r²SCAN, and count where it finds them clearly lower. A still lower one isn't ruled out. Much of the conduction-band bottom lies on U, whose 5f levels r²SCAN misplaces, so the defect's levels are less sure than usual. That near the valence-band top, and at so high a charge, (+4/+2) may not lie in the gap at all, given the error of the correction for the cell's size.", "The charge +1 is stable by only 0.05 eV, which is within this method's error, so it may not be stable at all. In the study in r²SCAN, the last hole at a charge of +4 and +2 is bound hardly more deeply, if at all, than one that traps itself in the perfect crystal, which gains 0.44 eV with its self-interaction avoided. So it may belong or pass to the host, and those charges may not be stable. HSE06 often makes so wide a gap too narrow, by a few tenths of an eV or, in the widest, by over 2 eV, so levels may lie further from one edge or both than is given, and one just inside the true gap may be missed."]}, "run_times": {"this_property": ["Our DFT code, r²SCAN single point (20 atoms, 36 k-points): 13 s on 4 vCPUs (AMD EPYC).", "Our DFT code, HSE06 single point with band energies (20 atoms, 36 k-points, bands at 5 k-points): 2.4 min on 16 vCPUs (AMD EPYC).", "Our DFT code, r²SCAN single point with band energies (20 atoms, 64 k-points, bands at 4 k-points): 20 s on 4 vCPUs (Intel Xeon 6975P-C).", "Our DFT code, r²SCAN DFPT Γ-point phonons, permittivity and Born charges with their ground state (20 atoms, 60 k-points, 96-point k-mesh for the field's response in a reduced basis): 82 min on 4 vCPUs (Intel Xeon Platinum 8259CL).", "pydefect, finite-size charge corrections, 59 runs: 2 to 4 s each on 4 vCPUs, summing to 2.3 min.", "Its runs, timed or not, include those on the perfect crystal, and the semilocal search for the defect's structures."]}}